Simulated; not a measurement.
{"formula": "CrTiMoO6", "space_group": "P4_2nm", "property": "infrared spectrum", "method": {"name": "r²SCAN+U (U = 1 eV on Cr, 1.4 eV on Ti and 2.7 eV on Mo), from the harmonic vibrations at Γ and the Born charges, with those charges from Berry phases, and with the electronic permittivity in HSE06", "program": "dft", "known_error": "In our tests of r²SCAN on 200 measured infrared and Raman lines of 41 crystals, half of the frequencies were within 1.6% and nine in ten within 7%, soft ones worst, but no intensity was compared with a measurement; none of those tests was on a magnet."}, "notes": ["In our tests HSE06's electronic permittivity was 5% below the measured one in MnO, and 7 to 25% below PBEsol+U's in four oxides.", "By symmetry, the optical modes are 3B1 + 9B2, seen in Raman spectra alone; 8A1 + 14E, seen in both Raman and infrared spectra; and 3A2, seen in neither.", "Only a few kinds of bond are examined in naming a mode's motion, so it may also stretch others.", "The lines are at their harmonic, transverse frequencies. Stability away from Γ wasn't calculated. Intensities are areas, averaged over directions and for a mole of the formula as it's written. A relative one has the largest as 100, and is null where symmetry forbids the line. Brackets give the direction of the field that is absorbed. Only the main shares of the kinetic energy are given.", "The remaining notes are on the crystal's structure and ground state.", "The gap in r²SCAN+U may be too narrow, but a U on Mo or W can also open a gap in a crystal that is really a metal.", "r²SCAN+U can choose the wrong magnetic order, or give one to a crystal that really has none."], "caution": "Some of these results are doubtful; see the notes after them.", "values": {"infrared_active_lines": 22, "strongest_line_cm-1": 237, "its_intensity_km_per_mol": 5019, "total_intensity_km_per_mol": 17188, "highest_polar_longitudinal_frequency_cm-1": 809, "lines": [{"frequency_cm-1": 64, "symmetry": "E (⊥ c)", "relative_intensity": 6, "raman_active": true, "kinetic_energy": "Ti 49%, Mo 48%"}, {"frequency_cm-1": 153, "symmetry": "B1", "relative_intensity": null, "raman_active": true, "kinetic_energy": "O 100%"}, {"frequency_cm-1": 174, "symmetry": "E (⊥ c)", "relative_intensity": 1, "raman_active": true, "kinetic_energy": "Cr 42%, Mo 24%, O 20%"}, {"frequency_cm-1": 179, "symmetry": "B2", "relative_intensity": null, "raman_active": true, "kinetic_energy": "Mo 52%, Ti 22%, Cr 17%"}, {"frequency_cm-1": 226, "symmetry": "A2", "relative_intensity": null, "raman_active": false, "kinetic_energy": "O 100%"}, {"frequency_cm-1": 237, "symmetry": "E (⊥ c)", "relative_intensity": 100, "raman_active": true, "kinetic_energy": "O 52%, Ti 34%"}, {"frequency_cm-1": 260, "symmetry": "A1 (∥ c)", "relative_intensity": 81, "raman_active": true, "kinetic_energy": "O 46%, Ti 42%", "motion": "stretches Ti–O"}, {"frequency_cm-1": 265, "symmetry": "A2", "relative_intensity": null, "raman_active": false, "kinetic_energy": "O 100%"}, {"frequency_cm-1": 266, "symmetry": "E (⊥ c)", "relative_intensity": 3, "raman_active": true, "kinetic_energy": "O 62%, Mo 26%"}, {"frequency_cm-1": 299, "symmetry": "E (⊥ c)", "relative_intensity": 4, "raman_active": true, "kinetic_energy": "Ti 35%, O 34%, Mo 27%"}, {"frequency_cm-1": 307, "symmetry": "B2", "relative_intensity": null, "raman_active": true, "kinetic_energy": "Ti 38%, O 28%, Mo 26%"}, {"frequency_cm-1": 317, "symmetry": "E (⊥ c)", "relative_intensity": 5, "raman_active": true, "kinetic_energy": "O 70%, Cr 22%"}, {"frequency_cm-1": 322, "symmetry": "B2", "relative_intensity": null, "raman_active": true, "kinetic_energy": "Cr 55%, O 24%, Ti 19%"}, {"frequency_cm-1": 347, "symmetry": "A1 (∥ c)", "relative_intensity": 0, "raman_active": true, "kinetic_energy": "Mo 54%, Ti 32%"}, {"frequency_cm-1": 347, "symmetry": "E (⊥ c)", "relative_intensity": 1, "raman_active": true, "kinetic_energy": "O 51%, Cr 31%"}, {"frequency_cm-1": 370, "symmetry": "B1", "relative_intensity": null, "raman_active": true, "kinetic_energy": "O 100%"}, {"frequency_cm-1": 375, "symmetry": "E (⊥ c)", "relative_intensity": 11, "raman_active": true, "kinetic_energy": "Cr 43%, O 25%, Ti 19%"}, {"frequency_cm-1": 388, "symmetry": "B1", "relative_intensity": null, "raman_active": true, "kinetic_energy": "O 100%"}, {"frequency_cm-1": 395, "symmetry": "A1 (∥ c)", "relative_intensity": 22, "raman_active": true, "kinetic_energy": "Cr 72%, O 22%"}, {"frequency_cm-1": 401, "symmetry": "E (⊥ c)", "relative_intensity": 6, "raman_active": true, "kinetic_energy": "O 86%"}, {"frequency_cm-1": 430, "symmetry": "A2", "relative_intensity": null, "raman_active": false, "kinetic_energy": "O 100%"}, {"frequency_cm-1": 452, "symmetry": "E (⊥ c)", "relative_intensity": 0, "raman_active": true, "kinetic_energy": "O 97%"}, {"frequency_cm-1": 468, "symmetry": "B2", "relative_intensity": null, "raman_active": true, "kinetic_energy": "O 88%"}, {"frequency_cm-1": 475, "symmetry": "E (⊥ c)", "relative_intensity": 25, "raman_active": true, "kinetic_energy": "O 91%"}, {"frequency_cm-1": 513, "symmetry": "A1 (∥ c)", "relative_intensity": 10, "raman_active": true, "kinetic_energy": "O 98%", "motion": "stretches Mo–O"}, {"frequency_cm-1": 516, "symmetry": "E (⊥ c)", "relative_intensity": 24, "raman_active": true, "kinetic_energy": "O 95%", "motion": "stretches Mo–O"}, {"frequency_cm-1": 525, "symmetry": "A1 (∥ c)", "relative_intensity": 0, "raman_active": true, "kinetic_energy": "O 98%"}, {"frequency_cm-1": 531, "symmetry": "B2", "relative_intensity": null, "raman_active": true, "kinetic_energy": "O 95%", "motion": "stretches Ti–O"}, {"frequency_cm-1": 549, "symmetry": "E (⊥ c)", "relative_intensity": 27, "raman_active": true, "kinetic_energy": "O 92%", "motion": "stretches Mo–O"}, {"frequency_cm-1": 588, "symmetry": "E (⊥ c)", "relative_intensity": 11, "raman_active": true, "kinetic_energy": "O 90%"}, {"frequency_cm-1": 602, "symmetry": "B2", "relative_intensity": null, "raman_active": true, "kinetic_energy": "O 95%", "motion": "stretches Mo–O"}, {"frequency_cm-1": 612, "symmetry": "A1 (∥ c)", "relative_intensity": 0, "raman_active": true, "kinetic_energy": "O 98%", "motion": "stretches Mo–O"}, {"frequency_cm-1": 675, "symmetry": "B2", "relative_intensity": null, "raman_active": true, "kinetic_energy": "O 82%", "motion": "stretches Mo–O"}, {"frequency_cm-1": 702, "symmetry": "A1 (∥ c)", "relative_intensity": 0, "raman_active": true, "kinetic_energy": "O 98%"}, {"frequency_cm-1": 713, "symmetry": "B2", "relative_intensity": null, "raman_active": true, "kinetic_energy": "O 79%", "motion": "stretches Ti–O"}, {"frequency_cm-1": 769, "symmetry": "A1 (∥ c)", "relative_intensity": 0, "raman_active": true, "kinetic_energy": "O 99%", "motion": "stretches Mo–O and Ti–O"}, {"frequency_cm-1": 800, "symmetry": "B2", "relative_intensity": null, "raman_active": true, "kinetic_energy": "O 99%", "motion": "stretches Mo–O and Ti–O"}]}, "structure": {"cell": {"a": 4.568, "c": 9.087}, "sites": [["Cr", "2a", 0, 0, 0], ["Ti", "2a", 0, 0, 0.3379], ["Mo", "2a", 0, 0, 0.667], ["O", "4c", 0.1961, 0.1961, 0.4954], ["O", "4c", 0.1963, 0.1963, 0.8331], ["O", "4c", 0.2014, 0.2014, 0.1662]], "relaxed_in": "r²SCAN+U (U = 1 eV on Cr, 1.4 eV on Ti and 2.7 eV on Mo)", "starting_structure": "a calculated one from the Alexandria database"}, "ground_state": {"method": "r²SCAN+U", "program": "dft", "energy_above_hull_meV_per_atom": 10, "magnetic_order": "ferromagnetic"}, "notes_on_the_results": {"notes": ["The second strongest line, at 260 cm⁻¹, is 81% as strong as the strongest, so a small error could make them change places.", "The Born charges, as means over directions and each element's atoms, are 3.53 for Cr, 6.66 for Ti, 7.38 for Mo and −2.93 for O. A line's dipole needn't follow from the mean Born charges, since their principal values run from 5.17 to 9.04 for Mo and from −5.53 to −1.14 for O."]}, "run_times": {"this_property": ["r²SCAN+U finite-difference Γ-point phonons with their ground state (18 atoms, 128 k-points, spin-polarised): 3.0 min on 16 vCPUs (AMD EPYC).", "r²SCAN+U single point with Berry-phase polarisation, 22 runs (18 atoms, 256 k-points, spin-polarised): 13 to 86 s each on 16 vCPUs, summing to 13 min.", "HSE06 single point (18 atoms, 75 k-points, spin-polarised): 3.5 min on 16 vCPUs (Intel Xeon).", "HSE06 DFPT permittivity and Born charges with their ground state (18 atoms, 75 k-points, further k-points of its own for the field's response, spin-polarised): 4.0 min on 32 vCPUs (AMD EPYC).", "Together these used 7.3 vCPU-hours."]}}